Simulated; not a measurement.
{"formula": "Li11Co2O8", "space_group": "Pmm2", "property": "refractive index and optical absorption", "method": {"name": "r²SCAN+U by independent particles, moved to HSE06's gap, without excitons, local fields, phonons or spin–orbit coupling", "program": "dft", "known_error": "We have no test on magnets, and in our tests on 54 other crystals with direct gaps over 1.2 eV, it missed the refractive index measured below the gap by 3% on average."}, "notes": ["The onsets share the error of HSE06's gap. In our tests on 44 magnetic insulators of 3d metals, HSE06 missed the measured gap, mostly an edge of absorption, by 0.7 eV on average, and was usually too wide.", "The remaining notes are on the crystal's structure and ground state.", "In our tests on oxides, the gap in r²SCAN with a U missed measured ones by 0.5 eV on average, and was about as often too wide as too narrow.", "r²SCAN+U can choose the wrong magnetic order, or give one to a crystal that really has none."], "caution": "Some of these results are doubtful; see the notes after them.", "structure": {"cell": {"a": 6.45, "b": 6.488, "c": 4.631}, "sites": [["Li", "1a", 0, 0, 0], ["Li", "1a", 0, 0, 0.4899], ["Li", "1d", 0.5, 0.5, 0.5997], ["Li", "4i", 0.2464, 0.297, 0.0383], ["Li", "4i", 0.2869, 0.2119, 0.5368], ["Co", "1b", 0, 0.5, 0.5458], ["Co", "1c", 0.5, 0, 0.0347], ["O", "2e", 0.2362, 0, 0.2564], ["O", "2f", 0.2494, 0.5, 0.3526], ["O", "2g", 0, 0.2447, 0.7535], ["O", "2h", 0.5, 0.2536, 0.8077]], "relaxed_in": "r²SCAN+U (U = 2.3 eV on Co)", "starting_structure": "a calculated one from the Open Quantum Materials Database"}, "values": {"refractive_index_at_long_wavelengths": 1.75, "electronic_permittivity": 3.07, "refractive_index_at_589_nm": 1.83, "refractive_index_at_589_nm_by_polarisation": {"along a": 1.85, "along b": 1.85, "along c": 1.79}, "birefringence_at_long_wavelengths": 0.041, "birefringence_at_589_nm": 0.071, "abbe_number": null, "onset_of_direct_absorption_at_1_per_μm_eV": 2.19, "onset_above_band_gap_eV": 0.04, "onset_of_direct_absorption_at_10_per_μm_eV": 4.17, "direct_absorption_at_589_nm_per_μm": 0, "efficiency_of_an_ideal_solar_cell_0.5_μm_thick_by_direct_absorption_percent": 5.2}, "ground_state": {"method": "r²SCAN+U", "program": "dft", "energy_above_hull_meV_per_atom": 35, "magnetic_order": "antiferromagnetic", "kind_of_order_is_decided_in_this_method": false}, "notes_on_the_results": {"notes": ["Every transition is moved up by 1.13 eV, which makes the least direct gap 2.19 eV, as in HSE06. The band gap in HSE06 is 2.15 eV, and without phonons nothing is absorbed between the two.", "The transition across r²SCAN+U's least direct gap is forbidden or nearly so: its Kane energy 2|p|²/m is under 0.01 eV. No transition at that point up to 3.0 eV higher has a mean Kane energy of 1 eV.", "Up to 9 eV, the mean ε₂, smoothed by 0.1 eV, has peaks of 1.5 at 5.1 eV, 1.4 at 6.2 eV, 2.7 at 7.4 eV and 2.0 at 8.1 eV.", "The mean index rises by 0.0237 from 656 to 486 nm, for an Abbe number of 35.2, which doesn't count, since the crystal absorbs at or near those wavelengths.", "Sunlight (AM1.5G) offers 11.6 mA/cm² above the band gap of 2.15 eV, of which a film 500 nm thick on a mirror, with no reflection at its front, absorbs 3.1. With only the radiative loss of a perfect absorber with that gap, a film's efficiency would be 5.2%. That is as uncertain as the absorption near the edge.", "The shift exceeds the gap that it corrects, so the strength of the absorption near the edge is uncertain. Where that absorption is strong, the index is uncertain too, even at long wavelengths. In a magnet one shift for all transitions is crude, and those within an ion's own shell, which colour many such crystals, are missing.", "The order of its spins splits polarisations that the given structure makes alike, so the spread of the onsets is unsure, and the birefringence may owe something to that order."]}, "run_times": {"this_property": ["HSE06 single point with band energies (42 atoms, 3×3×3 k-mesh, bands at 6 k-points, spin-polarised): 5.5 min on 16 vCPUs (Intel Xeon).", "r²SCAN+U single point with independent-particle optics (42 atoms, 96 k-points, 48-point k-mesh for the optics, 233 bands, k·p interpolation between the k-points, spin-polarised): 3.7 min on 16 vCPUs (Intel Xeon).", "r²SCAN+U single point with independent-particle optics (42 atoms, 96 k-points, 1 k-point for the optics, 70 empty bands, spin-polarised): 3.7 min on 16 vCPUs (Intel Xeon).", "Together these used 3.5 vCPU-hours."]}}